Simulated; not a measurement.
{"molecule": "TaCl2(NH2)", "what": "The cross section and rate for the ionisation of amidodichlorotantalum by electrons, with its polarisability, in the gas", "formula": "H2Cl2NTa", "ligands": {"NH2": "amido"}, "about": "Each species is calculated as one molecule in vacuum, in its lowest form found. Molecules are chosen to fill series, and some have never been made.", "series": ["The ions of MCl2(NH2), in the gas", "The ions of TaCl2X, in the gas", "The ions of TaClₙ(NH2), in the gas", "The ions of TaCl₃₋ₙ(NH2)ₙ, in the gas"], "method": {"structure": "The lowest form found of the neutral, a singlet, from starts that the learned potential OrbMol-v2 proposed. It was relaxed in ωB97X-D3(BJ), in PySCF.", "cross_section": "The binary-encounter-Bethe (BEB) model of Kim and Rudd (Phys. Rev. A 50, 3954), a formula with no fitted constant, on the binding and kinetic energies of Hartree–Fock orbitals from PySCF 2.15.1. Those are in def2-TZVP. The level with the largest share (96%) of the orbital that ωB97X-D3(BJ)'s ion lacks is moved to ωB97M-V's vertical ionisation energy, as is any that lies above that, and the others keep Hartree–Fock's energies, which are often too deep. The rates depend strongly on those levels, so they're rougher than the peak. It's the total over all the ions that a collision gives, but leaves out excitation followed by autoionisation. Orbitals of like energies are listed together. Atoms beyond Ne have that basis uncontracted, and SBKJC core potentials, after Huo and Kim (Chem. Phys. Lett. 319, 576). Ionisation from those cores is left out.", "on_G₀W₀'s_levels": "The same sum, on ωB97X-D3(BJ)'s orbitals in that basis, with their binding energies from PySCF's G₀W₀ (density-fitted, by analytic continuation), and with no level moved. Each estimates a band of the photoelectron spectrum, without spin–orbit coupling, though beyond about 20 eV a real band often breaks up into satellites. Levels that DFT puts deeper than 40 eV only keep DFT's energies, and are marked so. A level's make-up is Löwdin's, in the free atoms' orbitals. Each spin has levels of its own, which only roughly stand for the ion's multiplets.", "dipole_and_polarisability": "ωB97M-V without its VV10 term, in PySCF, with all electrons in x2c-TZVPPall and diffuse functions. The polarisability is the electronic part alone, from the dipole in small static fields."}, "checks_against_measurements": ["On 1 measured peak cross section of a transition metal's compound, BEB on Hartree–Fock's levels is off by 0.30 Å² (2.0%), but that is too few to judge. BEB on G₀W₀'s levels is off by 9.7%.", "The rates, and the cross sections away from the peak, aren't checked.", "On 23 measured first photoelectron bands of transition metals' compounds (mostly closed shells), G₀W₀ is off by a mean of 0.25 eV (2.6%) and at most 0.7 eV, which passes the limit of 5% that was set beforehand. Their deeper levels aren't checked.", "On 16 measured polarisabilities (of hydrides, halides, three metallocenes and OsO4), ωB97M-V is off by a mean of 0.31 Å³ (3.6%), which passes the limit of 6% that was set beforehand, as do its trends. It had no case like this one, so this counts as unchecked."], "doubts": ["Some of these results are doubtful; see the notes after them."], "vertical_ionisation_energy_eV": {"ωB97M-V": 7.53, "PBE0-D3(BJ)": 7.4, "r²SCAN-D4": 7.39, "B2GP-PLYP-D3(BJ)": 7.37, "CCSD(T)": 7.43}, "Hartree–Fock_orbitals_[binding_eV,kinetic_eV,electrons]": [[8.7, 33.9, 2, "moved to the ionisation energy"], [11.5, 36.6, 2], [13.0, 23.1, 8], [14.1, 26.8, 2], [14.7, 27.3, 2], [15.9, 40.2, 2], [18.3, 35.0, 2], [29.3, 16.3, 4], [30.7, 49.9, 2], [49.9, 46.5, 4], [50.6, 45.6, 2], [89.0, 35.9, 2], [423.4, 601.9, 2]], "BEB_cross_section_Å²": {"8 eV": 0.116, "10 eV": 0.629, "12 eV": 1.12, "15 eV": 2.66, "20 eV": 5.91, "30 eV": 9.99, "50 eV": 13.1, "70 eV": 13.6, "100 eV": 13.1, "200 eV": 10.2, "500 eV": 5.94, "1000 eV": 3.58}, "its_peak": {"eV": 70, "Å²": 13.6}, "BEB_rate_coefficient_for_Maxwellian_electrons_m³_per_s": {"kT = 2 eV": {"value": 7.3e-16, "with_the_methods'_highest_and_lowest_ionisation_energies": [7.3e-16, 8e-16]}, "kT = 3 eV": {"value": 4.3e-15, "with_the_methods'_highest_and_lowest_ionisation_energies": [4.3e-15, 4.5e-15]}, "kT = 5 eV": {"value": 2.3e-14, "with_the_methods'_highest_and_lowest_ionisation_energies": [2.3e-14, 2.4e-14]}, "kT = 10 eV": {"value": 1e-13, "with_the_methods'_highest_and_lowest_ionisation_energies": [1e-13, 1.1e-13]}}, "on_G₀W₀'s_levels": {"G₀W₀_levels_[binding_eV,kinetic_eV,electrons,make-up]": [[7.3, 31.3, 2, "71% Ta 5d, 25% Ta 6s"], [10.8, 37.5, 2, "71% N 2p, 24% Cl 3p"], [12.3, 23.6, 8, "90% Cl 3p"], [13.2, 27.5, 2, "70% Cl 3p, 20% Ta 5d"], [13.8, 27.7, 2, "71% Cl 3p"], [14.7, 40.5, 2, "60% N 2p"], [17.3, 36.0, 2, "65% N 2p, 30% H 1s"], [24.7, 16.4, 4, "89% Cl 3s"], [26.7, 50.5, 2, "60% N 2s, 27% H 1s"], [45.7, 46.3, 6, "98% Ta 5p", "DFT's"], [80.2, 36.5, 2, "98% Ta 5s", "DFT's"], [392.4, 601.4, 2, "100% N 1s", "DFT's"]], "BEB_cross_section_Å²": {"8 eV": 0.212, "10 eV": 0.796, "12 eV": 1.41, "15 eV": 3.54, "20 eV": 7.16, "30 eV": 11.6, "50 eV": 14.8, "70 eV": 15.3, "100 eV": 14.6, "200 eV": 11.2, "500 eV": 6.47, "1000 eV": 3.89}, "its_peak": {"eV": 67, "Å²": 15.3}, "BEB_rate_coefficient_for_Maxwellian_electrons_m³_per_s": {"kT = 2 eV": 9.8e-16, "kT = 3 eV": 5.5e-15, "kT = 5 eV": 2.8e-14, "kT = 10 eV": 1.2e-13}, "agreement": "Its first level, at 7.26 eV, is 2% below ωB97M-V's vertical ionisation energy without its spin–orbit shift. Its peak is 12% above that on Hartree–Fock's levels, and its rate at kT = 3 eV is 29% above theirs."}, "in_ωB97M-V": {"dipole_moment_D": 2.53, "mean_polarisability_Å³": 12.7}, "atoms_in_ωB97X-D3(BJ)_Å": "Ta 0.000 0.000 0.000; Cl 0.627 -2.156 -0.400; Cl -0.628 1.598 -1.503; N 0.005 0.550 1.865; H 0.799 0.963 2.338; H -0.786 0.462 2.490", "notes_on_the_results": {"doubts": ["The methods disagree on the spin of TaCl2(NH2): the triplet is lower in PBE0-D3(BJ), by up to 0.06 eV. The relaxed TaCl2(NH2) is taken as the singlet in every method.", "In ωB97M-V, TaCl2(NH2) is a mixture of spins (⟨S²⟩ is 0.53, against 0.00 for a pure singlet), and no energy is corrected for that."]}, "run_times": ["ωB97X-D3(BJ) relaxations of a neutral species, with its vibrations, and its single points in four functionals and with spin–orbit coupling, and its ions at that structure, its Hartree–Fock orbitals and its dipole in small fields, in PySCF (6 atoms): 1,922 s on 4 vCPUs (AMD EPYC).", "ωB97X-D3(BJ) single points of a neutral and its cation, with the neutral's Hartree–Fock orbitals and G0W0 levels, in PySCF (6 atoms): 75 s on 4 vCPUs (AMD EPYC)."]}